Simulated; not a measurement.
{"molecule": "CClBr2I", "what": "The cross section and rate for the ionisation of dibromochloroiodomethane by electrons, with its polarisability, in the gas", "formula": "CBr2ClI", "about": "Each species is calculated as one molecule in vacuum, in its lowest form found. Molecules are chosen to fill series, and some have never been made.", "series": ["The ions of CBr2IX, in the gas", "The ions of CClIX2, in the gas", "The ions of CClBr2X, in the gas", "The ions of CClBrₙI, in the gas"], "method": {"structure": "The lowest form found of the neutral, a singlet, from starts that the learned potential OrbMol-v2 proposed. It was relaxed in ωB97X-D3(BJ), in PySCF.", "cross_section": "The binary-encounter-Bethe (BEB) model of Kim and Rudd (Phys. Rev. A 50, 3954), a formula with no fitted constant, on the binding and kinetic energies of Hartree–Fock orbitals from PySCF 2.15.1. Those are in def2-TZVP. The level with the largest share (92%) of the orbital that ωB97X-D3(BJ)'s ion lacks is moved to ωB97M-V's vertical ionisation energy, as is any that lies above that, and the others keep Hartree–Fock's energies, which are often too deep. The rates depend strongly on those levels, so they're rougher than the peak. It's the total over all the ions that a collision gives, but leaves out excitation followed by autoionisation. Orbitals of like energies are listed together. Atoms beyond Ne have that basis uncontracted, and SBKJC core potentials, after Huo and Kim (Chem. Phys. Lett. 319, 576). Ionisation from those cores is left out.", "on_G₀W₀'s_levels": "The same sum, on ωB97X-D3(BJ)'s orbitals in that basis, with their binding energies from PySCF's G₀W₀ (density-fitted, by analytic continuation), and with no level moved. Each estimates a band of the photoelectron spectrum, without spin–orbit coupling, though beyond about 20 eV a real band often breaks up into satellites. Levels that DFT puts deeper than 40 eV only keep DFT's energies, and are marked so. A level's make-up is Löwdin's, in the free atoms' orbitals.", "dipole_and_polarisability": "ωB97M-V without its VV10 term, in PySCF, with all electrons in x2c-TZVPPall and diffuse functions. The polarisability is the electronic part alone, from the dipole in small static fields."}, "checks_against_measurements": ["On 13 measured peak cross sections of main-group molecules (etchants, CO2 and halides of Si, Ga, Ge and Sn), BEB on Hartree–Fock's levels is off by a mean of 1.54 Å² (20.6%), and it misses the limits that were set beforehand (20% in values, 50% in their differences, and 85% of those with the right sign). Its mean signed error is -9.8%, and its largest is 3.71 Å². Its differences between related molecules are 38% off, and 10 of the 11 that are clearly not zero have the right sign. On those 13, BEB on G₀W₀'s levels is off by 22.7%, and misses the limits too. On 7 more (alcohols, oxides of nitrogen and C2H2), which are too few to judge, the two are off by 12.5% and 20.6%, or 16.1% and 19.5% with a rough value for SiMe4.", "The rates, and the cross sections away from the peak, aren't checked.", "On 240 measured photoelectron bands up to 20 eV, of 50 small closed-shell molecules with no metal (matched in order), G₀W₀ is off by a mean of 0.24 eV (1.6%) and at most 1.0 eV, which passes the limit of 3% that was set beforehand. On 58 measured first bands of closed shells, many with heavy atoms, G₀W₀ is off by a mean of 0.15 eV (1.3%) and at most 0.5 eV, which passes the limit of 3% that was set beforehand. Radicals' aren't checked.", "On 16 measured polarisabilities (of hydrides, halides, three metallocenes and OsO4), ωB97M-V is off by a mean of 0.31 Å³ (3.6%), which passes the limit of 6% that was set beforehand, as do its trends. It had no case like this one, so this counts as unchecked."], "vertical_ionisation_energy_eV": {"ωB97M-V": 9.65, "PBE0-D3(BJ)": 9.41, "r²SCAN-D4": 9.25, "B2GP-PLYP-D3(BJ)": 9.61, "CCSD(T)": 9.68}, "Hartree–Fock_orbitals_[binding_eV,kinetic_eV,electrons]": [[10.4, 16.1, 2, "moved to the ionisation energy"], [10.5, 15.9, 2], [11.3, 20.7, 2], [11.6, 21.2, 2], [12.0, 20.7, 4], [13.3, 20.9, 4], [16.2, 20.4, 2], [16.5, 22.2, 2], [16.8, 24.8, 2], [21.6, 26.7, 2], [25.8, 14.2, 2], [28.8, 14.5, 2], [29.7, 15.6, 2], [33.1, 19.3, 2], [311.8, 436.5, 2]], "BEB_cross_section_Å²": {"10 eV": 0.0704, "12 eV": 0.897, "15 eV": 3.57, "20 eV": 7.84, "30 eV": 13.1, "50 eV": 16.8, "70 eV": 17.2, "100 eV": 16.1, "200 eV": 12.2, "500 eV": 6.83, "1000 eV": 4.07}, "its_peak": {"eV": 64, "Å²": 17.2}, "BEB_rate_coefficient_for_Maxwellian_electrons_m³_per_s": {"kT = 2 eV": {"value": 5.5e-16, "with_the_methods'_highest_and_lowest_ionisation_energies": [5.5e-16, 6.1e-16]}, "kT = 3 eV": {"value": 4.5e-15, "with_the_methods'_highest_and_lowest_ionisation_energies": [4.4e-15, 4.8e-15]}, "kT = 5 eV": {"value": 2.8e-14, "with_the_methods'_highest_and_lowest_ionisation_energies": [2.8e-14, 2.9e-14]}, "kT = 10 eV": {"value": 1.3e-13, "with_the_methods'_highest_and_lowest_ionisation_energies": [1.3e-13, 1.4e-13]}}, "on_G₀W₀'s_levels": {"G₀W₀_levels_[binding_eV,kinetic_eV,electrons,make-up]": [[10.0, 16.8, 4, "72% I 5p, 24% Br 4p"], [10.7, 21.2, 2, "87% Br 4p"], [11.0, 21.3, 2, "55% Br 4p, 22% I 5p"], [11.3, 20.4, 4, "64% Br 4p"], [12.4, 20.5, 4, "48% Cl 3p, 42% Br 4p"], [15.1, 20.9, 2, "32% C 2p, 21% I 5p"], [15.4, 22.8, 2, "40% Br 4p, 32% C 2p"], [15.7, 25.3, 2, "33% Cl 3p, 29% C 2p"], [19.4, 28.2, 2, "21% C 2s"], [22.5, 13.8, 2, "64% I 5s"], [24.9, 14.8, 2, "83% Br 4s"], [25.4, 15.7, 2, "41% Br 4s, 39% Cl 3s"], [28.1, 19.9, 2, "32% C 2s, 31% Cl 3s"], [285.4, 436.0, 2, "100% C 1s", "DFT's"]], "BEB_cross_section_Å²": {"10 eV": 0.0139, "12 eV": 1.24, "15 eV": 4.32, "20 eV": 9.08, "30 eV": 14.9, "50 eV": 18.8, "70 eV": 19.0, "100 eV": 17.7, "200 eV": 13.2, "500 eV": 7.38, "1000 eV": 4.38}, "its_peak": {"eV": 62, "Å²": 19.1}, "BEB_rate_coefficient_for_Maxwellian_electrons_m³_per_s": {"kT = 2 eV": 6.7e-16, "kT = 3 eV": 5.4e-15, "kT = 5 eV": 3.3e-14, "kT = 10 eV": 1.5e-13}, "agreement": "Its first level, at 9.92 eV, is within 1% of ωB97M-V's vertical ionisation energy without its spin–orbit shift. Its peak is 11% above that on Hartree–Fock's levels, and its rate at kT = 3 eV is 20% above theirs."}, "in_ωB97M-V": {"dipole_moment_D": 0.4, "mean_polarisability_Å³": 15.4}, "atoms_in_ωB97X-D3(BJ)_Å": "C 0.000 0.000 0.000; Cl 0.446 -1.696 -0.016; Br 0.064 0.696 -1.793; Br 1.235 0.978 1.104; I -1.966 0.221 0.776", "run_times": ["ωB97X-D3(BJ) relaxations of a neutral species, with its vibrations, and its single points in four functionals and with spin–orbit coupling, and its ions at that structure, its Hartree–Fock orbitals and its dipole in small fields, in PySCF (5 atoms): 417 s on 8 vCPUs (AMD EPYC).", "ωB97X-D3(BJ) single points of a neutral and its cation, with the neutral's Hartree–Fock orbitals and G0W0 levels, in PySCF (5 atoms): 151 s on 4 vCPUs (AMD EPYC)."]}